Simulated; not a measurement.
{"formula": "Mg3Ga3Sn", "space_group": "Cmmm", "property": "relaxed structure and formation energy", "method": {"name": "r²SCAN", "program": "dft", "known_error": "On alloys and other crystals with few anions or none in our tests, it missed measured formation enthalpies by 0.05 eV per atom and volumes by 1.5% on average. Its competing phases and elements may have used any of our builds. Put on one zero, their energies agreed within 0.13 meV per atom in nine of ten, but about one magnetic run in fifty ended in another state."}, "notes": ["A learned potential took the relaxation's first steps, and DFT finished it. No distortion of lower symmetry was looked for, except any that an order of spins or orbitals brings, so the crystal may be unstable against one.", "The values with spin–orbit coupling rest on a further run, with no atom moved. All the others leave it out.", "The hull is built from a list of measured and predicted phases of these elements, in the same method. Most of those were relaxed by a learned potential and then loosely by DFT, which in a few left the potential's cell as it was.", "The states at the Fermi level are averaged over about 0.1 eV.", "A label such as Mg1 counts that element's sites, in the structure's order.", "The formation energy is relative to hcp Mg, α-Ga and grey Sn.", "Our list of phases has no other structure of this formula, so none was compared.", "r²SCAN puts grey tin, the reference for Sn, about 0.1 eV per atom too far below white tin, the metal (against the real difference in Mehl et al., arXiv:2010.07168). So a metal's formation energy can be about 0.1 eV too high for each Sn atom, as our fit to measured intermetallics also finds, with a wide scatter. That changes its energy above the hull only where elemental Sn is a competing phase."], "values": {"formation_energy_eV_per_atom": -0.061, "energy_above_hull_meV_per_atom": 121, "cohesive_energy_eV_per_atom": 2.48, "band_gap_eV": 0.0, "states_at_fermi_level_per_eV_per_atom": 0.3, "unenhanced_sommerfeld_coefficient_mJ_per_K2_per_mol_of_atoms": 0.72, "density_g_per_cm3": 4.64, "volume_Å3_per_atom": 20.48, "magnetic_order": "none", "formation_energy_with_spin_orbit_eV_per_atom": -0.061, "band_gap_with_spin_orbit_eV": 0.0, "states_at_fermi_level_with_spin_orbit_per_eV_per_atom": 0.3, "dimensions_of_bonding": 3, "is_polar": false, "nearest_neighbours_Å": {"Ga–Ga": 2.71, "Mg–Ga": 2.81, "Mg–Sn": 2.92}, "neighbours": {"Mg1": "4 Ga (2 at 2.89 and 2 at 3.04 Å), 2 Sn at 3.11 Å and 6 Mg (1 at 3.15, 1 at 3.25 and 4 at 3.35 Å)", "Mg2": "6 Ga (2 at 2.81, 2 at 2.93 and 2 at 2.94 Å), 2 Sn at 2.92 Å and 4 Mg (1 at 3.00, 2 at 3.35 and 1 at 3.40 Å) [distorted cuboctahedron]", "Ga1": "3 Ga (2 at 2.71 and 1 at 2.91 Å), 4 Mg at 2.94 Å and 2 Sn at 3.27 Å", "Ga2": "4 Ga (2 at 2.71 and 2 at 3.21 Å) and 6 Mg (4 at 2.81 and 2 at 2.89 Å)", "Ga3": "6 Mg (4 at 2.93 and 2 at 3.04 Å), 2 Sn at 3.00 Å and 2 Ga at 3.21 Å", "Sn": "6 Mg (4 at 2.92 and 2 at 3.11 Å) and 4 Ga (2 at 3.00 and 2 at 3.27 Å)"}, "lowest_mixture_of_other_formulas": [{"formula": "Mg2Ga5", "space_group": "I4/mmm", "share_of_atoms": 0.6, "formation_energy_eV_per_atom": -0.137, "structure_is_from": "the Materials Project"}, {"formula": "Mg2Sn", "space_group": "Fm-3m", "share_of_atoms": 0.386, "formation_energy_eV_per_atom": -0.26, "structure_is_from": "the Materials Project"}, {"formula": "Sn", "share_of_atoms": 0.014}], "energy_above_that_mixture_meV_per_atom": 121}, "structure": {"cell": {"a": 9.513, "b": 9.41, "c": 6.406}, "sites": [["Mg", "4k", 0, 0, 0.2462], ["Mg", "8m", 0.25, 0.25, 0.2343], ["Ga", "4g", 0.347, 0, 0], ["Ga", "4i", 0, 0.257, 0], ["Ga", "4j", 0, 0.2734, 0.5], ["Sn", "4h", 0.2788, 0, 0.5]], "relaxed_in": "r²SCAN", "before_relaxation": {"source": "a calculated one from the Alexandria database", "space_group": "Cmmm", "cell": {"a": 9.366, "b": 9.611, "c": 6.582}, "sites": [["Mg", "4k", 0, 0, 0.2416], ["Mg", "8m", 0.25, 0.25, 0.2353], ["Ga", "4g", 0.3349, 0, 0], ["Ga", "4i", 0, 0.2582, 0], ["Ga", "4j", 0, 0.2654, 0.5], ["Sn", "4h", 0.2837, 0, 0.5]]}}, "notes_on_the_results": {"notes": ["No moments survive from a start with parallel spins."]}, "run_times": {"relaxation_and_ground_state": ["The learned potential PET-MAD, first guess at the structure, which DFT may not use (14 atoms): 9 s on 4 vCPUs (AMD EPYC).", "r²SCAN single point, 3 runs (14 atoms): from 17 s (108 k-points, light settings) to 31 s (32 k-points, spin-polarised) on 4 vCPUs (Intel Xeon), summing to 70 s.", "r²SCAN single point (14 atoms, 320 k-points): 15 s on 16 vCPUs (Intel Xeon).", "r²SCAN relaxation, 2 runs (14 atoms): 20 s (128 k-points, 7 steps) and 20 s (320 k-points, 5 steps) on 16 vCPUs (Intel Xeon).", "r²SCAN single point with band energies (14 atoms, 144 k-points, bands at 140 k-points): 17 s on 16 vCPUs (Intel Xeon).", "r²SCAN single point with density of states (14 atoms, 90 k-points, 720-point k-mesh for the density of states): 11 s on 16 vCPUs (Intel Xeon).", "r²SCAN+SOC single point with density of states (14 atoms, 90 k-points, 720-point k-mesh for the density of states): 20 s on 16 vCPUs (AMD EPYC).", "Together these used 33 vCPU-minutes."]}}